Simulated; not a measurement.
{"formula": "VMoRh3", "space_group": "C2/c", "property": "orbital make-up of the electronic states", "method": {"name": "r²SCAN, with Löwdin's projections of the states", "program": "our DFT code", "known_error": "In our tests on 61 crystals, our DFT code and VASP agreed within 0.05 eV on a centre and 1 point on a share nine times in ten, but another choice of orbitals often changes a share by 10 to 60% of itself, and typically moves a centre by 0.1 eV, or by 0.3 for an early metal's d and 0.7 for a metal's p."}, "notes": ["Our DFT code projects the states on free atoms' orbitals, made orthogonal by Löwdin's method, and our own script averages over energy, so counts and shares are approximate.", "A shell's centre is the mean energy of the middle 80% of its filled states, over all its element's atoms, and its marks are the means around their 10% and 90% points. Its count includes its share of the bonds, so a formally empty shell has one too.", "Energies are from the Fermi level, and states are counted down to −12 eV, or −17 for V 3d and Mo 4d. A shell may have gaps between its marks, so its centre is a mean and needn't be a level. Weight in a distant band can pull a mark far out, and the centre too.", "Densities of states are of both spins, and are converged to about 5%, except beside narrow peaks and in dips. Those at the Fermi level are averaged over about 0.1 eV, so beside a steep edge they take in its tail.", "The rest of the states lies in shells that aren't named, such as most elements' outer s, or in no orbital, as between the atoms. Most metals' empty p shells aren't projected on, so their neighbours' counts and shares take in part of that weight."], "structure": {"cell": {"a": 4.618, "b": 13.774, "c": 4.616, "beta": 107.95}, "sites": [["V", "4e", 0, 0.1432, 0.25], ["Mo", "4e", 0, 0.3529, 0.25], ["Rh", "4e", 0, 0.5538, 0.25], ["Rh", "4e", 0, 0.7501, 0.25], ["Rh", "4e", 0, 0.9458, 0.25]], "relaxed_in": "r²SCAN", "starting_structure": "a calculated one from the Alexandria database"}, "values": {"filled_shells": {"V 3d": {"electrons_per_atom": 3.7, "centre_eV": -2.01, "lower_mark_eV": -4.8, "upper_mark_eV": -0.3}, "Mo 4d": {"electrons_per_atom": 5.1, "centre_eV": -2.86, "lower_mark_eV": -5.2, "upper_mark_eV": -0.5}, "Rh 4d": {"electrons_per_atom": 8.2, "centre_eV": -3.11, "lower_mark_eV": -5.1, "upper_mark_eV": -0.9}}, "states_at_the_fermi_level_per_eV_per_atom": 0.94, "mean_states_per_eV_per_atom_in_ranges_from_the_fermi_level": {"−1.5 to 0 eV": 1.15, "−0.3 to 0 eV": 1.02, "0 to 0.3 eV": 0.91, "0 to 1.5 eV": 0.97}, "shares_at_the_fermi_level_percent": {"Rh 4d": 38, "V 3d": 30, "Mo 4d": 23, "the rest": 9}, "states_at_the_fermi_level_per_eV_per_atom_of_its_element": {"V 3d": 1.39, "Mo 4d": 1.09, "Rh 4d": 0.6}}, "ground_state": {"method": "r²SCAN", "program": "our DFT code", "energy_above_hull_meV_per_atom": 75, "magnetic_order": "none"}, "notes_on_the_results": {"notes": ["Within 1.5 eV of the Fermi level the density of states, per eV and atom and averaged over about 0.1 eV, is highest (1.46) at −1.40 eV. Within 1.5 eV of the Fermi level it is lowest (0.74) at +0.70 eV."]}, "run_times": {"this_property": ["Our DFT code, r²SCAN single point with density of states (10 atoms, 648 k-points, 3,840-point k-mesh for the density of states): 83 s on 16 vCPUs (Intel Xeon)."]}}